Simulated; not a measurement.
{"formula": "Sr3Mg2Cu2Sb4", "space_group": "P-3m1", "property": "Seebeck coefficient against doping and temperature", "of": {"carriers": "electrons"}, "method": {"name": "Boltzmann equation at a constant relaxation time, on r²SCAN's bands with spin–orbit coupling and without rVV10", "program": "The DFT code and BoltzTraP2 26.3.1", "known_error": "In our tests on 18 doped crystals with gaps under 1 eV in r²SCAN, it missed 76 measured coefficients by 24 μV/K in the median, and nine in ten by under 100. Our checks add no k-points between the lines that a note describes, so a value can occasionally be off by several times what they show, above all where many bands cross near an edge, as in a supercell."}, "notes": ["The undoped values hang on the gap, and the coefficient above all on the assumption that electrons and holes have the same relaxation time. At 300 K they hold only for a perfect crystal, since a real one's defects can outnumber so few carriers.", "Each mass is that of one parabolic band with as many electrons and the same conductivity or Seebeck coefficient. Those are of the electrons alone, and count the undoped crystal's own among them.", "While one sign of carrier conducts, the coefficient depends on how the relaxation time changes with energy, and not on its length. The second set of values has scattering in proportion to the density of states, which in doped crystals missed measurements by more, nearly always falling short, and sometimes had the wrong sign.", "Doping only moves the Fermi level in the static crystal's bands, which is crude at 10²¹ per cm³. Phonon drag and polarons are left out, and whether the crystal can be so doped or so heated isn't calculated.", "The remaining notes are on the crystal's structure and ground state.", "With spin–orbit coupling a gap in r²SCAN+rVV10 is usually too narrow, so it needn't be nearer the real one than the gap without."], "caution": "Some of these results are doubtful; see the notes after them.", "structure": {"cell": {"a": 4.58, "c": 16.632}, "sites": [["Sr", "1a", 0, 0, 0], ["Sr", "2c", 0, 0, 0.2612], ["Mg", "2d", "1/3", "2/3", 0.4408], ["Cu", "2d", "1/3", "2/3", 0.8687], ["Sb", "2d", "1/3", "2/3", 0.1305], ["Sb", "2d", "1/3", "2/3", 0.6158]], "relaxed_in": "r²SCAN+rVV10", "starting_structure": "a calculated one from the Alexandria database"}, "values": {"net_doping_per_cm3": [1e+18, 1e+19, 1e+20, 1e+21], "seebeck_coefficient_microvolt_per_K": {"300 K": [-539, -342, -156, -55], "600 K": [-26, -393, -246, -103], "900 K": [46, -109, -294, -141]}, "seebeck_coefficient_with_scattering_by_density_of_states_microvolt_per_K": {"300 K": [-486, -302, -121, -14], "600 K": [306, -29, -184, -42], "900 K": [209, 216, -100, -76]}, "seebeck_coefficient_by_axis_microvolt_per_K": {"a": {"300 K": [-538, -342, -154, -55], "600 K": [-18, -389, -244, -103], "900 K": [54, -99, -292, -141]}, "c": {"300 K": [-560, -368, -225, null], "600 K": [-297, null, null, null], "900 K": [null, null, null, null]}}, "conductivity_over_relaxation_time_1e18_per_ohm_m_s": {"300 K": [0.057, 0.56, 5.1, 37], "600 K": [0.2, 0.49, 4.4, 36], "900 K": [1.1, 1.0, 4.0, 33]}, "conductivity_over_relaxation_time_by_axis_1e18_per_ohm_m_s": {"a": {"300 K": [0.083, 0.82, 7.5, 51], "600 K": [0.29, 0.7, 6.3, 50], "900 K": [1.6, 1.5, 5.6, 47]}, "c": {"300 K": [0.0042, 0.042, 0.38, null], "600 K": [0.016, null, null, null], "900 K": [null, null, null, null]}}, "undoped_seebeck_coefficient_microvolt_per_K": {"300 K": 254, "600 K": 106, "900 K": 61}, "undoped_seebeck_coefficient_with_scattering_by_density_of_states_microvolt_per_K": {"300 K": 581, "600 K": 299, "900 K": 207}, "undoped_seebeck_coefficient_by_axis_microvolt_per_K": {"a": {"300 K": 254, "600 K": 113, "900 K": 69}, "c": {"300 K": 229, "600 K": null, "900 K": null}}, "undoped_conductivity_over_relaxation_time_1e18_per_ohm_m_s": {"300 K": 0.0031, "600 K": 0.22, "900 K": 1.1}, "undoped_conductivity_over_relaxation_time_by_axis_1e18_per_ohm_m_s": {"a": {"300 K": 0.0045, "600 K": 0.32, "900 K": 1.6}, "c": {"300 K": 0.00024, "600 K": 0.016, "900 K": 0.079}}, "undoped_carriers_of_each_sign_per_cm3": {"300 K": 1.4e+16, "600 K": 1.3e+18, "900 K": 8.1e+18}, "fermi_level_above_the_conduction_band_bottom_eV": {"300 K": [-0.1, -0.04, 0.03, 0.2], "600 K": [-0.23, -0.14, -0.01, 0.18], "900 K": [-0.28, -0.24, -0.08, 0.15]}, "conductivity_mass_in_electron_masses": {"300 K": [0.5, 0.5, 0.55, 0.75], "600 K": [0.61, 0.62, 0.64, 0.79], "900 K": [0.71, 0.71, 0.73, 0.85]}, "seebeck_mass_in_electron_masses": {"300 K": [1.4, 1.4, 1.4, 1.9], "600 K": [1.5, 1.5, 1.5, 1.9], "900 K": [1.7, 1.7, 1.7, 1.9]}, "highest_power_factor_over_relaxation_time_1e10_W_per_m_K2_s": {"300 K": 12, "600 K": 38, "900 K": 66}, "doping_at_that_power_factor_per_cm3": {"300 K": 9e+19, "600 K": 9e+20, "900 K": 1e+21}, "seebeck_coefficient_at_that_power_factor_microvolt_per_K": {"300 K": -162, "600 K": -110, "900 K": -141}, "gap_of_these_bands_eV": 0.35}, "ground_state": {"method": "r²SCAN+rVV10", "program": "dft", "energy_above_hull_meV_per_atom": 11, "magnetic_order": "none"}, "notes_on_the_results": {"notes": ["The undoped crystal's own electrons and holes change the coefficient by 10 μV/K or more up to 10¹⁹ per cm³ at 600 K and up to 10²⁰ at 900 K, and the second set's often at heavier doping and lower temperature too. Those values, of which some even have their sign reversed, hang on the gap, and on giving electrons and holes the same relaxation time. r²SCAN usually makes a gap too narrow. HSE06 gives these bands a gap of 0.60 eV.", "The bands have a gap of 0.35 eV, against a gap of 0.48 eV without spin–orbit coupling.", "The sums count the calculated bands' states within 1.2 eV of the band edges, with BoltzTraP2's limit on the Fermi function's argument (fd._FD_XMAX) set to 60. For the second set, our script finds the mean squared velocity at each energy in bins of 0.005 meV, on up to eight randomly shifted k-meshes.", "BoltzTraP2 interpolated the bands from 234 k-points that symmetry leaves distinct, and misses further points near the edges by about 1 meV. The crystal's lattice planes lie up to 16.6 Å apart, so each k-point near a band edge was put on a line of 12 across the zone, at right angles to those planes. As a check, the sums were repeated with lines of half as many, and with a Fourier series that is smoother from one line to the next, each time with other random shifts. That changes the given tables of Seebeck coefficients and conductivities by 5% or less, with a coefficient's size taken as at least 86 μV/K and at most 500. Any that it changes by over 5%, or doesn't give, is null, as is an axis's coefficient wherever its conductivity is. So is any mass or power factor that rests on one, or itself changes by over 10%, or whose best doping isn't settled.", "The values without an axis are for grains of all orientations side by side. It can conduct under 5% as well along c as it does at best, so the coefficient there is of little use, and a few carriers of the other sign can set it.", "The highest power factor is sought among the dopings of 10¹⁷ to 10²¹ per cm³ that give the coefficient the carriers' own sign, and leave the Fermi level within 0.5 eV of the gap. At 900 K it is still rising at one of those limits.", "The remaining notes are on the crystal's structure and ground state.", "In r²SCAN+rVV10, a gap as narrow as this crystal's is often half the real one, or less."]}, "run_times": {"this_property": ["r²SCAN single point, 2 runs (11 atoms): 10 s (36 k-points) and 19 s (192 k-points) on 4 vCPUs (AMD EPYC).", "r²SCAN single point with band energies (11 atoms, 98 k-points, bands at 69 k-points): 11 s on 16 vCPUs (AMD EPYC).", "r²SCAN single point with band energies (11 atoms, 98 k-points, bands at 12 k-points): 17 s on 4 vCPUs (AMD EPYC).", "r²SCAN+SOC single point with band energies, 3 runs (11 atoms, 98 k-points): from 16 s (bands at 25 k-points) to 31 s (bands at 56 k-points) on 16 vCPUs, summing to 77 s.", "r²SCAN+SOC single point with band energies (11 atoms, 98 k-points, bands at 119 k-points): 1.9 min on 16 vCPUs (Intel Xeon).", "BoltzTraP2, band interpolation and Boltzmann transport, 3 runs (11 atoms, 10 bands): from 11 s to 14 s (both of those: 234 irreducible k-points) on 4 vCPUs (Intel Xeon), summing to 37 s.", "Together these used 59 vCPU-minutes."]}}